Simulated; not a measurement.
{"formula": "Tb3Cu3Sb4", "space_group": "I-43d", "property": "quasiparticle band gap", "method": {"name": "G₀W₀ from r²SCAN with our DFT code's correction for the incomplete basis, without phonons or spin–orbit coupling", "program": "Our DFT code, with the basis correction from", "known_error": "In our tests on 40 compounds of Cu, G₀W₀ from r²SCAN with the basis correction and the self-energy's diagonal alone missed 26 measured band gaps by 0.3 eV on average (by 14% in the median) and by 0.8 at worst, and was too wide in 6 and too narrow in 20. It lay from 0.19 eV below to 0.78 eV above the 14 measured optical gaps, which excitons can lower, and differed from them by 7% in the median. Spin–orbit coupling was included in those tests. We have no test on a narrow gap among heavy atoms without spin–orbit coupling. In our tests on nine simple compounds of Tl, Pb or Bi, with an extrapolated basis, G₀W₀ from r²SCAN was 0.7 eV too wide on average without that coupling."}, "notes": ["Spin–orbit coupling on Sb can narrow the gap by tenths of an eV or more where its p or d states form a band edge, above all a degenerate one.", "Coordinates of k are in the reciprocal axes of the conventional cell.", "The remaining notes are on the crystal's structure and ground state.", "Tb is calculated as trivalent, with its 4f electrons held in the core, so their moment and levels are left out. Its PAW file is pslibrary's, regenerated with an added f projector that was set by agreement with VASP.", "The ground state's values with spin–orbit coupling are our DFT code's without it, plus the changes that VASP finds in r²SCAN, since our DFT code can't add it with our PAW files that hold 4f electrons in the core."], "caution": "The crystal's structure or ground state is in some doubt; see the notes after the results.", "structure": {"cell": {"a": 9.564}, "sites": [["Tb", "12a", 0.375, 0, 0.25], ["Cu", "12b", 0.875, 0, 0.25], ["Sb", "16c", 0.0787, 0.0787, 0.0787]], "relaxed_in": "r²SCAN", "starting_structure": "a calculated one from the Materials Project"}, "values": {"band_gap_eV": 0.61, "gap_type": "indirect, but nearly direct", "valence_top_at": "near k = (0.24, 0.05, 0)", "conduction_bottom_at": "Γ", "least_direct_gap_eV": 0.66, "least_direct_gap_at": "Γ", "numerical_error_eV": 0.25, "quasiparticle_weight_at_valence_top": 0.77, "quasiparticle_weight_at_conduction_bottom": 0.77, "gap_between_the_same_states_in_r²SCAN_eV": 0.41, "gap_between_the_same_states_with_bare_exchange_eV": 3.8, "band_gap_with_spin_orbit_eV": null}, "ground_state": {"method": "r²SCAN", "program": "our DFT code", "energy_above_hull_meV_per_atom": 0, "band_gap_eV": 0.41, "band_gap_with_spin_orbit_eV": 0.31, "magnetic_order_without_4f_moments": "none"}, "notes_on_the_results": {"notes": ["At their nearest, the two edges' k-points lie 0.16 Å⁻¹ apart.", "On 32 k-points, with the screening and the empty bands cut off at 100 eV, G₀W₀'s gap is an unconverged 0.67 eV between the final edge states. Extrapolating the mesh, from 16 and 32 points, changes that by +0.01 eV. Our DFT code's own correction for the incomplete basis, taken from two further runs on that finer mesh, one without it and one with it and with the program's own choice of bands and screening cutoff, changes it by −0.07 eV. An edge lies between the mesh's points, where the correction is interpolated. The numerical error is about ±0.25 eV, mostly from the basis. The basis's share of that error isn't measured for this crystal, but is taken as 40% of the correction, and at least 0.25 eV.", "The compact d levels of Cu converge very slowly with the basis in GW, so where they form a band edge, the gap rests on our DFT code's correction for that basis, and may be off by a few tenths of an eV.", "The 4f electrons of Tb are held in the core, so this is the gap between the other bands, and any 4f level inside it is missed.", "The gap with spin–orbit coupling isn't calculated, since our PAW files with 4f electrons in the core are only scalar-relativistic. The change that VASP finds in the ground state's gap can't stand in for it, since that gap is closed or may be inverted. The coupling could close or invert a gap as narrow as this.", "As is usual, this G₀W₀ takes only the self-energy's diagonal, and linearises the quasiparticle equation. The weights Z are from the runs without the basis correction.", "Our DFT code gives the quasiparticle levels and their correction for the basis, and our own scripts extrapolate them in k-points and interpolate them onto a denser mesh of k-points.", "The remaining notes are on the crystal's structure and ground state.", "The ground state's band edges weren't searched for again with spin–orbit coupling, so its gap with that may be too wide."]}, "run_times": {"this_property": ["Our DFT code, G₀W₀@r²SCAN quasiparticle energies with their ground state, 2 runs (20 atoms, 1,143 bands, 100 eV screening cutoff): 2.0 min (16 k-points) and 3.7 min (32 k-points) on 16 vCPUs (Intel Xeon).", "Our DFT code, r²SCAN single point with band energies (20 atoms, 4×4×4 k-mesh, bands at 3 k-points): 31 s on 4 vCPUs (Intel Xeon).", "Our DFT code, G₀W₀@r²SCAN quasiparticle energies without the basis correction, with their ground state (20 atoms, 32 k-points, 1,143 bands, 100 eV screening cutoff): 14 min on 4 vCPUs (Intel Xeon).", "Our DFT code, G₀W₀@r²SCAN quasiparticle energies with the basis correction, with their ground state (20 atoms, 32 k-points, 731 bands, 100 eV screening cutoff): 12 min on 4 vCPUs (Intel Xeon).", "Together these used 3.3 vCPU-hours."]}}